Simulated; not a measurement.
{"formula": "Ni3CdN", "space_group": "Pm-3m", "property": "surface energy and work function", "of": {"face": "(1 1 0)", "termination": "half a plane of Ni, with NiCdN at 1.35 Å beneath it as cut"}, "method": {"name": "r²SCAN on a slab", "program": "dft", "known_error": "In our r²SCAN tests, work functions were 0.2 eV too low on average and up to 0.7 (37 faces of 16 crystals), and five elements' mean surface energies within 21% of measurement; compounds' are untested."}, "notes": ["The slab has no spin, so any moment that Ni would take up at the face is left out.", "The surface stress is rough: in our test on one face of a metal, it went from 0.8 to 1.9 N/m with the mesh and the thickness.", "The cut leaves half of one plane on each side, and a face that ends in a whole plane can have very different values.", "The cut breaks 29.1 Ni–Cd (2.70 Å), 29.1 Ni–Ni (2.70 Å) and 9.7 Ni–N (1.91 Å) bonds per nm², for the two new faces together.", "The slab is bare and stoichiometric. A learned potential (PET-OMat) chose its cut and starting positions, from which r²SCAN relaxed it. A reconstruction may have been missed, and no other thickness was tried."], "structure": {"cell": {"a": 3.817}, "sites": [["Ni", "3c", 0, 0.5, 0.5], ["Cd", "1a", 0, 0, 0], ["N", "1b", 0.5, 0.5, 0.5]], "relaxed_in": "r²SCAN", "starting_structure": "a measured one from the Crystallography Open Database", "slab": {"atoms": 60, "thickness_A": 16.2, "surface_cell": {"a": 5.4, "b": 7.63, "gamma": 90.0}}}, "values": {"surface_energy_J_per_m2": 1.79, "work_function_eV": 4.6, "tensile_surface_stress_averaged_over_directions_N_per_m": 1.7, "outer_atoms_move_out_from_slab_middle_A": {"Ni": -0.25}}, "ground_state": {"method": "r²SCAN", "program": "dft", "energy_above_hull_meV_per_atom": 0, "magnetic_order": "none"}, "notes_on_the_results": {"notes": ["Another cut of this face gives 1.95 J/m², as the mean of its two sides."]}, "run_times": {"this_property": ["The learned potential PET-OMat, first guess at the structure, which DFT may not use (5 atoms): 9 s on 4 vCPUs (AMD EPYC).", "The learned potential PET-OMat, screening and relaxations of candidate slabs, 3 runs (at most 112 atoms): from 36 s (1 face) to 2.0 min (7 faces) on 16 vCPUs, summing to 3.9 min.", "r²SCAN relaxation in a fixed cell (20 atoms, 100 k-points, cell with vacuum, 5 steps): 2.8 min on 4 vCPUs (AMD EPYC 7R43).", "r²SCAN single point, 3 runs: from 22 s (5 atoms, 3,825 k-points) to 2.2 min (20 atoms, 225 k-points, cell with vacuum) on 4 vCPUs (Intel Xeon), summing to 4.5 min.", "r²SCAN relaxation in a fixed cell, 4 runs (cell with vacuum): from 26 s (30 atoms, 49 k-points, 5 steps) to 2.1 min (60 atoms, 28 k-points, 8 steps) on 16 vCPUs (AMD EPYC), summing to 4.5 min.", "r²SCAN single point, 5 runs: from 28 s (30 atoms, 121 k-points, cell with vacuum) to 2.2 min (60 atoms, 88 k-points, cell with vacuum) on 16 vCPUs (AMD EPYC), summing to 5.4 min.", "r²SCAN single point, 2 runs (5 atoms): 47 s (3,630 k-points) and 50 s (4,125 k-points) on 4 vCPUs (AMD EPYC).", "Together these used 4.3 vCPU-hours.", "These runs were for 5 cuts of its faces together."]}}